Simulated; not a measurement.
{"formula": "Ag6Al5", "space_group": "P1", "property": "electric field gradients and quadrupole couplings", "method": {"name": "r²SCAN", "program": "dft", "known_error": "In our tests on 74 crystals, 83 quadrupole couplings of various elements lay typically 10% from the measured ones, and within 25% four times in five, though small ones can be far off."}, "notes": ["The gradients are for atoms at rest. Vzz is the tensor's principal value of largest size. A coupling is the size of eQVzz/h, for the isotope's tabulated quadrupole moment Q (Stone, IAEA, INDC(NDS)-0833, 2021). A site's number counts its element's sites in the structure's order."], "caution": "Some of these results are doubtful; see the notes after them.", "structure": {"cell": {"a": 4.871, "b": 4.967, "c": 7.646, "alpha": 97.71, "beta": 91.34, "gamma": 99.5}, "sites": [["Ag", "1a", 0, 0, 0], ["Ag", "1a", 0.0629, 0.537, 0.1852], ["Ag", "1a", 0.2421, 0.6181, 0.5509], ["Ag", "1a", 0.3652, 0.1704, 0.7238], ["Ag", "1a", 0.4556, 0.7115, 0.9165], ["Ag", "1a", 0.6178, 0.8297, 0.2917], ["Al", "1a", 0.1619, 0.0859, 0.3644], ["Al", "1a", 0.529, 0.2655, 0.0958], ["Al", "1a", 0.7067, 0.3667, 0.4598], ["Al", "1a", 0.8098, 0.9063, 0.6451], ["Al", "1a", 0.9044, 0.4514, 0.8246]], "relaxed_in": "r²SCAN", "starting_structure": "a calculated one from the Alexandria database"}, "values": {"sites": {"Ag1": {"Vzz_1e21_V_per_m2": 2.52, "asymmetry": 0.64}, "Ag2": {"Vzz_1e21_V_per_m2": -1.36, "asymmetry": 0.73}, "Ag3": {"Vzz_1e21_V_per_m2": 1.14, "asymmetry": 0.49}, "Ag4": {"Vzz_1e21_V_per_m2": -1.75, "asymmetry": 0.66}, "Ag5": {"Vzz_1e21_V_per_m2": 1.89, "asymmetry": 0.34}, "Ag6": {"Vzz_1e21_V_per_m2": 1.24, "asymmetry": 0.49}, "Al1": {"Vzz_1e21_V_per_m2": 0.7, "asymmetry": 0.3, "Vzz_axis": "towards a neighbouring Ag", "isotope": "27Al", "quadrupole_coupling_size_MHz": 2.46, "highest_NQR_line_MHz": 0.727}, "Al2": {"Vzz_1e21_V_per_m2": -0.77, "asymmetry": 0.13, "Vzz_axis": "towards a neighbouring Ag", "isotope": "27Al", "quadrupole_coupling_size_MHz": 2.72, "highest_NQR_line_MHz": 0.814}, "Al3": {"Vzz_1e21_V_per_m2": -0.93, "asymmetry": 0.65, "Vzz_axis": "at 27° to its shortest bond (to Ag)", "isotope": "27Al", "quadrupole_coupling_size_MHz": 3.3, "highest_NQR_line_MHz": 0.924}, "Al4": {"Vzz_1e21_V_per_m2": 0.59, "asymmetry": 0.62, "Vzz_axis": "at 89° to its shortest bond (to Ag)", "isotope": "27Al", "quadrupole_coupling_size_MHz": 2.09, "highest_NQR_line_MHz": 0.591}, "Al5": {"Vzz_1e21_V_per_m2": 0.61, "asymmetry": 0.37, "Vzz_axis": "at 83° to its shortest bond (to Ag)", "isotope": "27Al", "quadrupole_coupling_size_MHz": 2.16, "highest_NQR_line_MHz": 0.632}}}, "ground_state": {"method": "r²SCAN", "program": "dft", "energy_above_hull_meV_per_atom": 44, "magnetic_order": "none"}, "notes_on_the_results": {"notes": ["At Al1, a coarser mesh of k-points changes the gradient by 5%.", "At Al2, a coarser mesh of k-points changes the gradient by 7%.", "At Al4, a coarser mesh of k-points changes the gradient by 6%.", "By Löwdin's projections, Al1's p orbital along the axis of Vzz holds 0.85 electrons, and the two across it 0.84 each on average; Al2's p orbital along the axis of Vzz holds 0.91 electrons, and the two across it 0.84 each on average; Al3's p orbital along the axis of Vzz holds 0.82 electrons, and the two across it 0.81 each on average. These counts move charge from anions to cations, so they compare only between sites with like neighbours, and to about 0.03 electron. In our tests an imbalance of under 0.2 electron followed the gradient poorly.", "At Ag1, Ag2, Ag3, Ag4, Ag5 and Ag6, a coarser mesh of k-points may change the gradient by up to a quarter, or by 0.04 × 10²¹ V/m² where it is small.", "The remaining notes are on the crystal's structure and ground state.", "Another structure of this formula, one from Alexandria in space group Cm, lies 8 meV per atom below the crystal."]}, "run_times": {"this_property": ["r²SCAN single point with electric field gradients, 2 runs (11 atoms): 22 s (540 k-points) and 45 s (1,080 k-points) on 16 vCPUs (AMD EPYC).", "r²SCAN single point (11 atoms, 540 k-points): 38 s on 16 vCPUs (Intel Xeon).", "Together these used 28 vCPU-minutes."]}}